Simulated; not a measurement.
{"formula": "NiGe2", "space_group": "C2/m", "property": "electric field gradients and quadrupole couplings", "method": {"name": "r²SCAN", "program": "our DFT code", "known_error": "In our tests on 74 crystals, 83 quadrupole couplings of various elements lay typically 10% from the measured ones, and within 25% four times in five, though small ones can be far off."}, "notes": ["The gradients are for atoms at rest. Vzz is the tensor's principal value of largest size. A coupling is the size of eQVzz/h, for the isotope's tabulated quadrupole moment Q (Stone, IAEA, INDC(NDS)-0833, 2021). A site's number counts its element's sites in the structure's order.", "The gradient at Ni is less sure than the known error says. In our repeats of gradients over 0.3 × 10²¹ V/m² that passed our other checks, our DFT code's and VASP's sizes differed by over a quarter at 17 of 48 sites of Ni and 12 of 44 of Ir, against 4% of all others."], "caution": "Some of these results are doubtful; see the notes after them.", "structure": {"cell": {"a": 8.309, "b": 3.66, "c": 6.964, "beta": 121.78}, "sites": [["Ni", "4i", 0.1538, 0, 0.1923], ["Ge", "4i", 0.171, 0, 0.5603], ["Ge", "4i", 0.4057, 0, 0.1047]], "relaxed_in": "r²SCAN", "starting_structure": "a calculated one from the Alexandria database"}, "values": {"sites": {"Ni": {"Vzz_1e21_V_per_m2": -1.02, "asymmetry": 0.17, "isotope": "61Ni", "quadrupole_coupling_size_MHz": 3.98, "highest_NQR_line_MHz": 2.0}, "Ge1": {"Vzz_1e21_V_per_m2": 2.97, "asymmetry": 0.16, "Vzz_axis": "at 89° to its shortest bond (to Ni)", "isotope": "73Ge", "quadrupole_coupling_size_MHz": 14.1, "highest_NQR_line_MHz": 2.34}, "Ge2": {"Vzz_1e21_V_per_m2": 8.74, "asymmetry": 0.24, "Vzz_axis": "at 85° to its shortest bond (to Ni)", "isotope": "73Ge", "quadrupole_coupling_size_MHz": 41.4, "highest_NQR_line_MHz": 6.87}}}, "ground_state": {"method": "r²SCAN", "program": "our DFT code", "energy_above_hull_meV_per_atom": 150, "magnetic_order": "none"}, "notes_on_the_results": {"notes": ["By Löwdin's projections, Ge1's p orbital along the axis of Vzz holds 0.86 electrons, and the two across it 0.93 each on average; Ge2's p orbital along the axis of Vzz holds 0.77 electrons, and the two across it 0.94 each on average. These counts move charge from anions to cations, so they compare only between sites with like neighbours, and to about 0.03 electron. In our tests an imbalance of under 0.2 electron followed the gradient poorly.", "At Ni, a coarser mesh of k-points may change the gradient by up to a quarter, or by 0.04 × 10²¹ V/m² where it is small.", "The remaining notes are on the crystal's structure and ground state.", "Another structure of this formula, one built by analogy with a form of NiSi₂, in space group Fm-3m, lies 87 meV per atom below the crystal.", "Another structure of this formula, one from the Materials Project in space group Cmce, lies 61 meV per atom below the crystal."]}, "run_times": {"this_property": ["Our DFT code, r²SCAN single point with electric field gradients, 2 runs (6 atoms): 10 s (2,304 k-points) and 23 s (4,752 k-points) on 16 vCPUs (AMD EPYC).", "Our DFT code, r²SCAN single point (6 atoms, 1,029 k-points): 30 s on 4 vCPUs (AMD EPYC).", "Together these used 11 vCPU-minutes."]}}